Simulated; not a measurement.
{"series": "the step Si–Si + H₂ → Si–H + H–Si, at the O vacancy of amorphous SiO₂ in a stack of SiO₂ on the polar faces of 4H-SiC, by its depth at interface 1, the Si face, (0001), of 4H-SiC under SiO₂", "what_changes": "its depth, and with it the local bonds and strain, which differ from site to site", "about": "These values are gathered from the members' own records, and the series may have further members that aren't given here. A pair of members is compared in the methods that have both. The methods disagree on it if two put it in opposite orders, each by more than any stated margin, and it's otherwise too close to tell if one is within that margin. Signs are counted likewise. A percentage is null where the mean size is within the margin. Agreement between methods doesn't show that they're right.", "quantities": [{"quantity": "the barrier from the start, in eV", "methods_and_checks": ["Plane-wave PAW DFT, with waves that fade out about a cutoff of 510 eV and end at 561, the one k-point (¼, ¼, ¼) and 0.01 eV of Gaussian smearing. A learned potential proposed each route, and r²SCAN and HSE06 each relaxed its ends and its elastic band, unless a member's note says otherwise. The other hybrids are single points on HSE06's path, and the other functionals on r²SCAN's. Each member has its own lowest route, so the partner atoms can differ, as well as what the series changes. A route has a start and an end. Each is this route's own local minimum, with the reactants or the products side by side, and their lowest form can lie well under it. A site alone was relaxed once from the clean stack's structure, with no search for lower forms. Against 10 measured activation energies of H₂'s reaction with dangling bonds and of the H's loss, with zero-point terms, HSE06 was 0.35 eV off on average (16% of their size). That missed our marks, but beat predicting no change between like cases. The others' mean misses were: HISS 0.36 eV (17%), r²SCAN 0.39 eV (18%). At the Si and Ge of a channel, its barriers counted from H₂ in the gas were on average 0.33 eV too low (21%), and its energies to free an H atom 0.48 eV too high (18%). Some of the measured barriers count from H₂ dissolved in the oxide, which could move that first error by 0.1 eV (6%) either way. Those are all in Si, SiGe, SiC or SiO₂, and no other material's, passivant's or step's energy was checked."], "members": [{"member": "at a depth of 0.9 Å (O253, which was bonded to four O)", "note": "In HSE06 and r²SCAN an atom over 5 Å away moves by over 0.4 Å between the ends, so the energies may include a change in the stack itself.", "HSE06": 1.48, "HISS": 1.6, "r²SCAN": 1.46, "r²SCAN+rVV10": 1.48, "RPBE": 1.41}, {"member": "at a depth of 3.1 Å (O278, which was bonded to four O)", "HSE06": 1.74, "HISS": 1.93, "r²SCAN": 1.64, "r²SCAN+rVV10": 1.63, "RPBE": 1.52}, {"member": "at a depth of 3.5 Å (O232, which was bonded to four O)", "HSE06": 1.91, "HISS": 1.99, "r²SCAN": 1.69, "r²SCAN+rVV10": 1.69, "RPBE": 1.78}, {"member": "at a depth of 5.2 Å (O221, which was bonded to four O)", "HSE06": 2.02, "HISS": 2.08, "r²SCAN": 2.0, "r²SCAN+rVV10": 2.01, "RPBE": 2.23}], "agreement": {"margin": 0.05, "all methods": {"on_each_member's_sign": {"agree": 4, "disagree": 0}, "on_each_pair's_order": {"agree": 5, "disagree": 0, "too_close_to_tell": 1}}, "HISS against HSE06": {"on_each_member's_sign": {"agree": 4, "disagree": 0}, "on_each_pair's_order": {"agree": 6, "disagree": 0}, "mean_difference": 0.113, "mean_absolute_difference_as_percent_of_the_mean_size": 6.3, "mean_absolute_difference_in_changes_between_members_as_percent_of_their_mean_size": 24.0}, "r²SCAN against HSE06": {"on_each_member's_sign": {"agree": 4, "disagree": 0}, "on_each_pair's_order": {"agree": 5, "disagree": 0, "too_close_to_tell": 1}, "mean_difference": -0.09, "mean_absolute_difference_as_percent_of_the_mean_size": 5.0, "mean_absolute_difference_in_changes_between_members_as_percent_of_their_mean_size": 38.0}, "r²SCAN+rVV10 against HSE06": {"on_each_member's_sign": {"agree": 4, "disagree": 0}, "on_each_pair's_order": {"agree": 6, "disagree": 0}, "mean_difference": -0.085, "mean_absolute_difference_as_percent_of_the_mean_size": 4.8, "mean_absolute_difference_in_changes_between_members_as_percent_of_their_mean_size": 42.5}, "RPBE against HSE06": {"on_each_member's_sign": {"agree": 4, "disagree": 0}, "on_each_pair's_order": {"agree": 6, "disagree": 0}, "mean_difference": -0.0525, "mean_absolute_difference_as_percent_of_the_mean_size": 8.8, "mean_absolute_difference_in_changes_between_members_as_percent_of_their_mean_size": 75.4}}}, {"quantity": "the reverse barrier, in eV", "methods_and_checks": ["Plane-wave PAW DFT, with waves that fade out about a cutoff of 510 eV and end at 561, the one k-point (¼, ¼, ¼) and 0.01 eV of Gaussian smearing. A learned potential proposed each route, and r²SCAN and HSE06 each relaxed its ends and its elastic band, unless a member's note says otherwise. The other hybrids are single points on HSE06's path, and the other functionals on r²SCAN's. Each member has its own lowest route, so the partner atoms can differ, as well as what the series changes. A route has a start and an end. Each is this route's own local minimum, with the reactants or the products side by side, and their lowest form can lie well under it. A site alone was relaxed once from the clean stack's structure, with no search for lower forms. Against 10 measured activation energies of H₂'s reaction with dangling bonds and of the H's loss, with zero-point terms, HSE06 was 0.35 eV off on average (16% of their size). That missed our marks, but beat predicting no change between like cases. The others' mean misses were: HISS 0.36 eV (17%), r²SCAN 0.39 eV (18%). At the Si and Ge of a channel, its barriers counted from H₂ in the gas were on average 0.33 eV too low (21%), and its energies to free an H atom 0.48 eV too high (18%). Some of the measured barriers count from H₂ dissolved in the oxide, which could move that first error by 0.1 eV (6%) either way. Those are all in Si, SiGe, SiC or SiO₂, and no other material's, passivant's or step's energy was checked."], "members": [{"member": "at a depth of 0.9 Å (O253, which was bonded to four O)", "note": "In HSE06 and r²SCAN an atom over 5 Å away moves by over 0.4 Å between the ends, so the energies may include a change in the stack itself.", "HSE06": 2.46, "HISS": 2.77, "r²SCAN": 2.33, "r²SCAN+rVV10": 2.28, "RPBE": 2.12}, {"member": "at a depth of 3.1 Å (O278, which was bonded to four O)", "HSE06": 2.55, "HISS": 2.81, "r²SCAN": 2.49, "r²SCAN+rVV10": 2.47, "RPBE": 2.31}, {"member": "at a depth of 3.5 Å (O232, which was bonded to four O)", "HSE06": 3.05, "HISS": 3.37, "r²SCAN": 2.98, "r²SCAN+rVV10": 2.95, "RPBE": 2.67}, {"member": "at a depth of 5.2 Å (O221, which was bonded to four O)", "HSE06": 3.35, "HISS": 3.7, "r²SCAN": 3.27, "r²SCAN+rVV10": 3.25, "RPBE": 2.91}], "agreement": {"margin": 0.05, "all methods": {"on_each_member's_sign": {"agree": 4, "disagree": 0}, "on_each_pair's_order": {"agree": 5, "disagree": 0, "too_close_to_tell": 1}}, "HISS against HSE06": {"on_each_member's_sign": {"agree": 4, "disagree": 0}, "on_each_pair's_order": {"agree": 5, "disagree": 0, "too_close_to_tell": 1}, "mean_difference": 0.31, "mean_absolute_difference_as_percent_of_the_mean_size": 10.9, "mean_absolute_difference_in_changes_between_members_as_percent_of_their_mean_size": 8.8}, "r²SCAN against HSE06": {"on_each_member's_sign": {"agree": 4, "disagree": 0}, "on_each_pair's_order": {"agree": 6, "disagree": 0}, "mean_difference": -0.085, "mean_absolute_difference_as_percent_of_the_mean_size": 3.0, "mean_absolute_difference_in_changes_between_members_as_percent_of_their_mean_size": 6.9}, "r²SCAN+rVV10 against HSE06": {"on_each_member's_sign": {"agree": 4, "disagree": 0}, "on_each_pair's_order": {"agree": 6, "disagree": 0}, "mean_difference": -0.115, "mean_absolute_difference_as_percent_of_the_mean_size": 4.0, "mean_absolute_difference_in_changes_between_members_as_percent_of_their_mean_size": 9.5}, "RPBE against HSE06": {"on_each_member's_sign": {"agree": 4, "disagree": 0}, "on_each_pair's_order": {"agree": 6, "disagree": 0}, "mean_difference": -0.35, "mean_absolute_difference_as_percent_of_the_mean_size": 12.3, "mean_absolute_difference_in_changes_between_members_as_percent_of_their_mean_size": 20.2}}}, {"quantity": "the reaction energy, in eV", "methods_and_checks": ["Plane-wave PAW DFT, with waves that fade out about a cutoff of 510 eV and end at 561, the one k-point (¼, ¼, ¼) and 0.01 eV of Gaussian smearing. A learned potential proposed each route, and r²SCAN and HSE06 each relaxed its ends and its elastic band, unless a member's note says otherwise. The other hybrids are single points on HSE06's path, and the other functionals on r²SCAN's. Each member has its own lowest route, so the partner atoms can differ, as well as what the series changes. A route has a start and an end. Each is this route's own local minimum, with the reactants or the products side by side, and their lowest form can lie well under it. A site alone was relaxed once from the clean stack's structure, with no search for lower forms. Against 10 measured activation energies of H₂'s reaction with dangling bonds and of the H's loss, with zero-point terms, HSE06 was 0.35 eV off on average (16% of their size). That missed our marks, but beat predicting no change between like cases. The others' mean misses were: HISS 0.36 eV (17%), r²SCAN 0.39 eV (18%). At the Si and Ge of a channel, its barriers counted from H₂ in the gas were on average 0.33 eV too low (21%), and its energies to free an H atom 0.48 eV too high (18%). Some of the measured barriers count from H₂ dissolved in the oxide, which could move that first error by 0.1 eV (6%) either way. Those are all in Si, SiGe, SiC or SiO₂, and no other material's, passivant's or step's energy was checked."], "members": [{"member": "at a depth of 0.9 Å (O253, which was bonded to four O)", "note": "In HSE06 and r²SCAN an atom over 5 Å away moves by over 0.4 Å between the ends, so the energies may include a change in the stack itself.", "HSE06": -0.99, "HISS": -1.18, "r²SCAN": -0.87, "r²SCAN+rVV10": -0.8, "RPBE": -0.7}, {"member": "at a depth of 3.1 Å (O278, which was bonded to four O)", "HSE06": -0.81, "HISS": -0.89, "r²SCAN": -0.85, "r²SCAN+rVV10": -0.83, "RPBE": -0.79}, {"member": "at a depth of 3.5 Å (O232, which was bonded to four O)", "HSE06": -1.14, "HISS": -1.38, "r²SCAN": -1.29, "r²SCAN+rVV10": -1.25, "RPBE": -0.9}, {"member": "at a depth of 5.2 Å (O221, which was bonded to four O)", "HSE06": -1.33, "HISS": -1.62, "r²SCAN": -1.27, "r²SCAN+rVV10": -1.24, "RPBE": -0.68}], "agreement": {"margin": 0.05, "all methods": {"on_each_member's_sign": {"agree": 4, "disagree": 0}, "on_each_pair's_order": {"agree": 2, "disagree": 3, "too_close_to_tell": 1}}, "HISS against HSE06": {"on_each_member's_sign": {"agree": 4, "disagree": 0}, "on_each_pair's_order": {"agree": 6, "disagree": 0}, "mean_difference": -0.2, "mean_absolute_difference_as_percent_of_the_mean_size": 18.7, "mean_absolute_difference_in_changes_between_members_as_percent_of_their_mean_size": 39.8}, "r²SCAN against HSE06": {"on_each_member's_sign": {"agree": 4, "disagree": 0}, "on_each_pair's_order": {"agree": 4, "disagree": 0, "too_close_to_tell": 2}, "mean_difference": -0.0025, "mean_absolute_difference_as_percent_of_the_mean_size": 8.7, "mean_absolute_difference_in_changes_between_members_as_percent_of_their_mean_size": 53.2}, "r²SCAN+rVV10 against HSE06": {"on_each_member's_sign": {"agree": 4, "disagree": 0}, "on_each_pair's_order": {"agree": 4, "disagree": 0, "too_close_to_tell": 2}, "mean_difference": 0.0375, "mean_absolute_difference_as_percent_of_the_mean_size": 9.6, "mean_absolute_difference_in_changes_between_members_as_percent_of_their_mean_size": 59.1}, "RPBE against HSE06": {"on_each_member's_sign": {"agree": 4, "disagree": 0}, "on_each_pair's_order": {"agree": 2, "disagree": 3, "too_close_to_tell": 1}, "mean_difference": 0.3, "mean_absolute_difference_as_percent_of_the_mean_size": 28.1, "mean_absolute_difference_in_changes_between_members_as_percent_of_their_mean_size": 113.5}}}, {"quantity": "the top's height over the separated reactants, with the site neutral, any molecule in the gas and any carrier at the band edge of 4H-SiC, in eV", "methods_and_checks": ["Plane-wave PAW DFT, with waves that fade out about a cutoff of 510 eV and end at 561, the one k-point (¼, ¼, ¼) and 0.01 eV of Gaussian smearing. A learned potential proposed each route, and r²SCAN and HSE06 each relaxed its ends and its elastic band, unless a member's note says otherwise. The other hybrids are single points on HSE06's path, and the other functionals on r²SCAN's. Each member has its own lowest route, so the partner atoms can differ, as well as what the series changes. A route has a start and an end. Each is this route's own local minimum, with the reactants or the products side by side, and their lowest form can lie well under it. A site alone was relaxed once from the clean stack's structure, with no search for lower forms. Against 10 measured activation energies of H₂'s reaction with dangling bonds and of the H's loss, with zero-point terms, HSE06 was 0.35 eV off on average (16% of their size). That missed our marks, but beat predicting no change between like cases. The others' mean misses were: HISS 0.36 eV (17%), r²SCAN 0.39 eV (18%). At the Si and Ge of a channel, its barriers counted from H₂ in the gas were on average 0.33 eV too low (21%), and its energies to free an H atom 0.48 eV too high (18%). Some of the measured barriers count from H₂ dissolved in the oxide, which could move that first error by 0.1 eV (6%) either way. Those are all in Si, SiGe, SiC or SiO₂, and no other material's, passivant's or step's energy was checked."], "members": [{"member": "at a depth of 0.9 Å (O253, which was bonded to four O)", "note": "In HSE06 and r²SCAN an atom over 5 Å away moves by over 0.4 Å between the ends, so the energies may include a change in the stack itself.", "HSE06": 2.36, "HISS": 2.44, "r²SCAN": 2.25, "r²SCAN+rVV10": 2.16, "RPBE": 2.59}, {"member": "at a depth of 3.1 Å (O278, which was bonded to four O)", "HSE06": 2.42, "HISS": 2.56, "r²SCAN": 2.28, "r²SCAN+rVV10": 2.17, "RPBE": 2.5}, {"member": "at a depth of 3.5 Å (O232, which was bonded to four O)", "HSE06": 2.03, "HISS": 2.07, "r²SCAN": 1.95, "r²SCAN+rVV10": 1.85, "RPBE": 2.38}, {"member": "at a depth of 5.2 Å (O221, which was bonded to four O)", "HSE06": 2.16, "HISS": 2.17, "r²SCAN": 2.08, "r²SCAN+rVV10": 1.98, "RPBE": 2.61}], "agreement": {"margin": 0.05, "all methods": {"on_each_member's_sign": {"agree": 4, "disagree": 0}, "on_each_pair's_order": {"agree": 3, "disagree": 2, "too_close_to_tell": 1}}, "HISS against HSE06": {"on_each_member's_sign": {"agree": 4, "disagree": 0}, "on_each_pair's_order": {"agree": 6, "disagree": 0}, "mean_difference": 0.0675, "mean_absolute_difference_as_percent_of_the_mean_size": 3.0, "mean_absolute_difference_in_changes_between_members_as_percent_of_their_mean_size": 31.4}, "r²SCAN against HSE06": {"on_each_member's_sign": {"agree": 4, "disagree": 0}, "on_each_pair's_order": {"agree": 5, "disagree": 0, "too_close_to_tell": 1}, "mean_difference": -0.102, "mean_absolute_difference_as_percent_of_the_mean_size": 4.6, "mean_absolute_difference_in_changes_between_members_as_percent_of_their_mean_size": 15.3}, "r²SCAN+rVV10 against HSE06": {"on_each_member's_sign": {"agree": 4, "disagree": 0}, "on_each_pair's_order": {"agree": 5, "disagree": 0, "too_close_to_tell": 1}, "mean_difference": -0.202, "mean_absolute_difference_as_percent_of_the_mean_size": 9.0, "mean_absolute_difference_in_changes_between_members_as_percent_of_their_mean_size": 16.8}, "RPBE against HSE06": {"on_each_member's_sign": {"agree": 4, "disagree": 0}, "on_each_pair's_order": {"agree": 3, "disagree": 2, "too_close_to_tell": 1}, "mean_difference": 0.277, "mean_absolute_difference_as_percent_of_the_mean_size": 12.4, "mean_absolute_difference_in_changes_between_members_as_percent_of_their_mean_size": 89.8}}}]}